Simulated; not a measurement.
{"material": "ZnSe/In₀.₂₅Ga₀.₇₅As on GaAs(110)", "family": "junctions between semiconductors of different families", "design": {"substrate": "GaAs", "face": "110", "first": "ZnSe", "second": "In0.25Ga0.75As"}, "junction": "ZnSe/In₀.₂₅Ga₀.₇₅As on GaAs(110)", "substrate": "GaAs", "face": "110", "method": "VASP. Each layer is strained to the substrate's lattice and relaxed in r²SCAN+rVV10. Its band edges are HSE06's, plus the shift that spin–orbit coupling gives the valence edge in r²SCAN. A superlattice of the two, relaxed in r²SCAN, lines them up. An alloy's conduction edge is the centre of its lowest unfolded valley. Its valence edge comes from the centre of its cell's three top levels, split again by the standard three-band formula, with its parents' calculated splitting under this strain and the cell's own strength of spin–orbit coupling.", "check_against_measurements": {"summary": "Against 14 measured junctions between families, the barrier for holes missed by 0.38 eV on average and by up to 0.75. Ten have germanium or its tin alloy as one side, six of them from one laboratory, and all ten steps came out too large in size. Only two join a III–V to a II–VI, and both came out about 0.2 eV too small. The other two, with silicon and copper chloride, came out 0.6 eV too small, and silicon-rich layers were left out of these rules after that was seen. Ten were measured on (001), where the offset depends on the interface's make-up, and all were calculated on (110). Barriers for electrons missed by 0.34 on average, their changes were no better than predicting none, and the gaps weren't scored.", "properties": {"barrier for holes": {"bar": "missed, with values 0.38 eV off on average against a bar of 0.34, though its error in a change is 0.17 where predicting no change has 0.49", "least_change_taken_as_resolved": "0.65 eV"}}, "failed": {"barrier for electrons": "an error in a change of 0.34 eV, against a bar of 0.17 and 0.33 for predicting no change"}}, "limits": "The atoms are at rest and the interfaces abrupt. Each layer is taken as coherent and uniform, whether or not it could be grown so. This method's gaps are mostly too small, by up to about 0.3 eV in cubic III–V compounds, 0.5 in cubic II–VI ones and 0.9 in ZnO, so it can close a narrow gap that is really open. Real interfaces between families mix and dope each other, which is left out. Against the centre of the top levels in cells of 256 atoms, in r²SCAN without spin–orbit coupling, an alloy's valence edge was mostly within 0.04 eV, but up to 0.12 too low in alloys of very unlike anions, whose highest, partly localised level lay up to 0.18 above it. The small cell also mixes the valleys, so the conduction edge can lie 0.3 eV above the cell's lowest level, and is then uncertain by about 0.1.", "definition": "A barrier is the step in energy that a carrier meets in passing from the first layer into the second, as the mean of the superlattice's two interfaces. For electrons it is the second layer's conduction edge less the first's, and for holes the first layer's valence edge less the second's.", "barriers_eV": {"HSE06": {"electrons": -0.241, "holes": -1.135}, "HSE06 with spin–orbit coupling": {"electrons": -0.241, "holes": -1.1}}, "alignment_as_calculated": "of type I, with both carriers in the second layer, though its smaller barrier is near enough to zero for the method's error to change the type", "first_layer": {"material": "ZnSe", "cell": "four atoms", "unstrained_a_by_Vegards_law_A": 5.647, "mean_strain_in_plane_percent": 0.07, "strain_along_growth_axis_percent": -0.04, "mean_tensile_stress_in_plane_GPa": 0.1, "mean_bond_lengths_A": {"Zn–Se": 2.446}, "band_gap_eV": {"HSE06": 2.44, "HSE06 with spin–orbit coupling": 2.318}, "HSE06_valleys_above_conduction_edge_eV": {"Γ": [-0.0], "L": [1.22, 1.22, 1.23, 1.23], "X": [1.39, 1.39, 1.39], "Δ": [1.51, 1.51, 1.51]}, "r2SCAN_splitting_of_top_two_valence_bands_eV": 0.003, "structure_before_relaxing": {"cell_A": [[3.996, 0.0, 0.0], [0.0, 5.651, 0.0], [0.0, 0.0, 3.991]], "symbols": ["Zn", "Se", "Zn", "Se"], "positions_A": [[0.0, 0.0, 0.998], [0.0, 1.413, 2.994], [1.998, 2.826, 2.994], [1.998, 4.238, 0.998]]}, "structure_after_relaxing": {"cell_A": [[3.996, 0.0, 0.0], [0.0, 5.651, 0.0], [0.0, 0.0, 3.991]], "symbols": ["Zn", "Se", "Zn", "Se"], "positions_A": [[0.0, 0.0, 0.998], [0.0, 1.413, 2.994], [1.998, 2.826, 2.994], [1.998, 4.238, 0.998]]}}, "second_layer": {"material": "In0.25Ga0.75As", "cell": "one special quasirandom structure of 32 atoms", "unstrained_a_by_Vegards_law_A": 5.76, "mean_strain_in_plane_percent": -1.89, "strain_along_growth_axis_percent": 1.25, "mean_tensile_stress_in_plane_GPa": -2.9, "mean_bond_lengths_A": {"Ga–As": 2.44, "In–As": 2.581}, "band_gap_eV": {"HSE06": 1.064, "HSE06 with spin–orbit coupling": 0.976}, "HSE06_valleys_above_conduction_edge_eV": {"Γ": [0.0], "L": [0.69, 0.69, 0.38, 0.39], "X": [0.88, 0.88, 0.61], "Δ": [0.9, 0.91, 0.63]}, "splitting_of_top_two_valence_bands_from_its_parents_under_this_strain_eV": 0.118, "small_cells_own_highest_level_above_the_valence_edge_eV": 0.01, "structure_before_relaxing": {"cell_A": [[7.992, 0.0, 0.0], [0.0, 11.302, 0.0], [0.0, 0.0, 8.24]], "symbols": ["In", "As", "In", "As", "Ga", "As", "Ga", "As", "Ga", "As", "In", "As", "Ga", "As", "Ga", "As", "Ga", "As", "In", "As", "Ga", "As", "Ga", "As", "Ga", "As", "Ga", "As", "Ga", "As", "Ga", "As"], "positions_A": [[0.0, 0.0, 1.03], [0.0, 1.413, 3.09], [1.998, 2.826, 3.09], [1.998, 4.238, 1.03], [0.0, 0.0, 5.15], [0.0, 1.413, 7.21], [1.998, 2.826, 7.21], [1.998, 4.238, 5.15], [0.0, 5.651, 1.03], [0.0, 7.064, 3.09], [1.998, 8.476, 3.09], [1.998, 9.889, 1.03], [0.0, 5.651, 5.15], [0.0, 7.064, 7.21], [1.998, 8.476, 7.21], [1.998, 9.889, 5.15], [3.996, 0.0, 1.03], [3.996, 1.413, 3.09], [5.994, 2.826, 3.09], [5.994, 4.238, 1.03], [3.996, 0.0, 5.15], [3.996, 1.413, 7.21], [5.994, 2.826, 7.21], [5.994, 4.238, 5.15], [3.996, 5.651, 1.03], [3.996, 7.064, 3.09], [5.994, 8.476, 3.09], [5.994, 9.889, 1.03], [3.996, 5.651, 5.15], [3.996, 7.064, 7.21], [5.994, 8.476, 7.21], [5.994, 9.889, 5.15]]}, "structure_after_relaxing": {"cell_A": [[7.992, 0.0, 0.0], [0.0, 11.302, 0.0], [0.0, 0.0, 8.248]], "symbols": ["In", "As", "In", "As", "Ga", "As", "Ga", "As", "Ga", "As", "In", "As", "Ga", "As", "Ga", "As", "Ga", "As", "In", "As", "Ga", "As", "Ga", "As", "Ga", "As", "Ga", "As", "Ga", "As", "Ga", "As"], "positions_A": [[-0.024, 0.005, 0.98], [-0.0, 1.309, 3.199], [2.023, 2.869, 3.106], [1.998, 4.304, 0.935], [-0.021, -0.015, 5.215], [-0.01, 1.512, 7.121], [2.02, 2.868, 7.197], [2.01, 4.332, 5.246], [-0.012, 5.687, 0.98], [-0.084, 6.967, 3.092], [2.01, 8.48, 3.114], [2.084, 9.855, 0.923], [-0.014, 5.693, 5.203], [0.001, 7.1, 7.217], [2.012, 8.47, 7.202], [1.996, 9.934, 5.27], [4.019, -0.023, 0.977], [3.996, 1.219, 3.086], [5.969, 2.87, 3.108], [5.994, 4.284, 0.924], [4.015, -0.017, 5.202], [4.014, 1.424, 7.214], [5.977, 2.868, 7.199], [5.98, 4.311, 5.259], [4.008, 5.685, 0.977], [4.078, 6.944, 3.099], [5.978, 8.446, 3.112], [5.908, 9.764, 1.026], [4.007, 5.695, 5.2], [3.996, 7.078, 7.202], [5.98, 8.467, 7.207], [5.993, 9.845, 5.173]]}}, "superlattice_before_relaxing": {"cell_A": [[7.992, 0.0, 0.0], [0.0, 11.302, 0.0], [0.0, 0.0, 32.461]], "symbols": ["Zn", "Se", "Zn", "Se", "Zn", "Se", "Zn", "Se", "Zn", "Se", "Zn", "Se", "Zn", "Se", "Zn", "Se", "Zn", "Se", "Zn", "Se", "Zn", "Se", "Zn", "Se", "Zn", "Se", "Zn", "Se", "Zn", "Se", "Zn", "Se", "Zn", "Se", "Zn", "Se", "Zn", "Se", "Zn", "Se", "Zn", "Se", "Zn", "Se", "Zn", "Se", "Zn", "Se", "Zn", "Se", "Zn", "Se", "Zn", "Se", "Zn", "Se", "Zn", "Se", "Zn", "Se", "Zn", "Se", "Zn", "Se", "In", "As", "In", "As", "Ga", "As", "Ga", "As", "Ga", "As", "In", "As", "Ga", "As", "Ga", "As", "Ga", "As", "In", "As", "Ga", "As", "Ga", "As", "Ga", "As", "Ga", "As", "Ga", "As", "Ga", "As", "In", "As", "In", "As", "Ga", "As", "Ga", "As", "Ga", "As", "In", "As", "Ga", "As", "Ga", "As", "Ga", "As", "In", "As", "Ga", "As", "Ga", "As", "Ga", "As", "Ga", "As", "Ga", "As", "Ga", "As"], "positions_A": [[0.0, 0.0, 0.998], [0.0, 1.413, 2.994], [1.998, 2.826, 2.994], [1.998, 4.238, 0.998], [0.0, 0.0, 4.989], [0.0, 1.413, 6.985], [1.998, 2.826, 6.985], [1.998, 4.238, 4.989], [0.0, 0.0, 8.981], [0.0, 1.413, 10.976], [1.998, 2.826, 10.976], [1.998, 4.238, 8.981], [0.0, 0.0, 12.972], [0.0, 1.413, 14.968], [1.998, 2.826, 14.968], [1.998, 4.238, 12.972], [0.0, 5.651, 0.998], [0.0, 7.064, 2.994], [1.998, 8.476, 2.994], [1.998, 9.889, 0.998], [0.0, 5.651, 4.989], [0.0, 7.064, 6.985], [1.998, 8.476, 6.985], [1.998, 9.889, 4.989], [0.0, 5.651, 8.981], [0.0, 7.064, 10.976], [1.998, 8.476, 10.976], [1.998, 9.889, 8.981], [0.0, 5.651, 12.972], [0.0, 7.064, 14.968], [1.998, 8.476, 14.968], [1.998, 9.889, 12.972], [3.996, 0.0, 0.998], [3.996, 1.413, 2.994], [5.994, 2.826, 2.994], [5.994, 4.238, 0.998], [3.996, 0.0, 4.989], [3.996, 1.413, 6.985], [5.994, 2.826, 6.985], [5.994, 4.238, 4.989], [3.996, 0.0, 8.981], [3.996, 1.413, 10.976], [5.994, 2.826, 10.976], [5.994, 4.238, 8.981], [3.996, 0.0, 12.972], [3.996, 1.413, 14.968], [5.994, 2.826, 14.968], [5.994, 4.238, 12.972], [3.996, 5.651, 0.998], [3.996, 7.064, 2.994], [5.994, 8.476, 2.994], [5.994, 9.889, 0.998], [3.996, 5.651, 4.989], [3.996, 7.064, 6.985], [5.994, 8.476, 6.985], [5.994, 9.889, 4.989], [3.996, 5.651, 8.981], [3.996, 7.064, 10.976], [5.994, 8.476, 10.976], [5.994, 9.889, 8.981], [3.996, 5.651, 12.972], [3.996, 7.064, 14.968], [5.994, 8.476, 14.968], [5.994, 9.889, 12.972], [7.968, 0.005, 16.945], [7.992, 1.309, 19.164], [2.023, 2.869, 19.072], [1.998, 4.304, 16.9], [7.971, 11.287, 21.181], [7.982, 1.512, 23.086], [2.02, 2.868, 23.162], [2.01, 4.332, 21.212], [7.979, 5.687, 16.946], [7.908, 6.967, 19.057], [2.01, 8.48, 19.079], [2.084, 9.855, 16.889], [7.978, 5.693, 21.168], [0.001, 7.1, 23.182], [2.012, 8.47, 23.168], [1.996, 9.934, 21.235], [4.019, 11.279, 16.942], [3.996, 1.219, 19.051], [5.969, 2.87, 19.073], [5.994, 4.284, 16.89], [4.015, 11.285, 21.167], [4.014, 1.424, 23.18], [5.977, 2.868, 23.164], [5.98, 4.311, 21.225], [4.008, 5.685, 16.942], [4.078, 6.944, 19.064], [5.978, 8.446, 19.077], [5.908, 9.764, 16.991], [4.007, 5.695, 21.165], [3.996, 7.078, 23.167], [5.98, 8.467, 23.172], [5.993, 9.845, 21.138], [7.968, 0.005, 25.193], [7.992, 1.309, 27.412], [2.023, 2.869, 27.32], [1.998, 4.304, 25.148], [7.971, 11.287, 29.428], [7.982, 1.512, 31.334], [2.02, 2.868, 31.41], [2.01, 4.332, 29.459], [7.979, 5.687, 25.193], [7.908, 6.967, 27.305], [2.01, 8.48, 27.327], [2.084, 9.855, 25.137], [7.978, 5.693, 29.416], [0.001, 7.1, 31.43], [2.012, 8.47, 31.415], [1.996, 9.934, 29.483], [4.019, 11.279, 25.19], [3.996, 1.219, 27.299], [5.969, 2.87, 27.321], [5.994, 4.284, 25.137], [4.015, 11.285, 29.415], [4.014, 1.424, 31.427], [5.977, 2.868, 31.412], [5.98, 4.311, 29.473], [4.008, 5.685, 25.19], [4.078, 6.944, 27.312], [5.978, 8.446, 27.325], [5.908, 9.764, 25.239], [4.007, 5.695, 29.413], [3.996, 7.078, 31.415], [5.98, 8.467, 31.42], [5.993, 9.845, 29.386]]}, "superlattice_after_relaxing": {"cell_A": [[7.992, 0.0, 0.0], [0.0, 11.302, 0.0], [0.0, 0.0, 32.461]], "symbols": ["Zn", "Se", "Zn", "Se", "Zn", "Se", "Zn", "Se", "Zn", "Se", "Zn", "Se", "Zn", "Se", "Zn", "Se", "Zn", "Se", "Zn", "Se", "Zn", "Se", "Zn", "Se", "Zn", "Se", "Zn", "Se", "Zn", "Se", "Zn", "Se", "Zn", "Se", "Zn", "Se", "Zn", "Se", "Zn", "Se", "Zn", "Se", "Zn", "Se", "Zn", "Se", "Zn", "Se", "Zn", "Se", "Zn", "Se", "Zn", "Se", "Zn", "Se", "Zn", "Se", "Zn", "Se", "Zn", "Se", "Zn", "Se", "In", "As", "In", "As", "Ga", "As", "Ga", "As", "Ga", "As", "In", "As", "Ga", "As", "Ga", "As", "Ga", "As", "In", "As", "Ga", "As", "Ga", "As", "Ga", "As", "Ga", "As", "Ga", "As", "Ga", "As", "In", "As", "In", "As", "Ga", "As", "Ga", "As", "Ga", "As", "In", "As", "Ga", "As", "Ga", "As", "Ga", "As", "In", "As", "Ga", "As", "Ga", "As", "Ga", "As", "Ga", "As", "Ga", "As", "Ga", "As"], "positions_A": [[-0.01, 0.021, 0.933], [-0.012, 1.356, 2.989], [1.99, 2.757, 2.977], [1.988, 4.194, 0.981], [-0.009, -0.064, 4.97], [-0.001, 1.354, 6.959], [1.999, 2.764, 6.954], [1.992, 4.183, 4.961], [0.003, -0.065, 8.947], [0.01, 1.351, 10.933], [2.012, 2.757, 10.933], [2.006, 4.181, 8.948], [0.015, -0.062, 12.927], [0.006, 1.462, 14.852], [2.03, 2.861, 14.994], [2.016, 4.173, 12.92], [-0.005, 5.658, 0.899], [-0.009, 7.0, 2.965], [1.988, 8.406, 2.982], [1.986, 9.872, 1.011], [-0.008, 5.594, 4.964], [-0.001, 7.003, 6.964], [1.998, 8.413, 6.955], [1.992, 9.832, 4.965], [0.006, 5.593, 8.964], [0.012, 7.006, 10.968], [2.008, 8.421, 10.931], [2.004, 9.832, 8.941], [0.018, 5.577, 12.961], [0.008, 7.027, 14.959], [2.029, 8.432, 14.929], [2.012, 9.833, 12.922], [3.981, 0.024, 0.894], [3.986, 1.348, 2.969], [5.98, 2.758, 2.984], [5.982, 4.212, 1.005], [3.992, -0.062, 4.964], [3.997, 1.35, 6.965], [5.992, 2.764, 6.955], [5.987, 4.184, 4.965], [4.005, -0.062, 8.965], [4.009, 1.344, 10.972], [6.004, 2.758, 10.928], [5.999, 4.181, 8.945], [4.011, -0.061, 12.985], [4.016, 1.371, 15.004], [5.983, 2.86, 14.958], [6.003, 4.184, 12.903], [3.979, 5.659, 0.911], [3.985, 7.001, 2.972], [5.983, 8.409, 2.952], [5.982, 9.873, 0.967], [3.99, 5.593, 4.966], [3.996, 7.004, 6.962], [5.993, 8.415, 6.958], [5.987, 9.824, 4.954], [4.004, 5.594, 8.959], [4.008, 7.016, 10.952], [6.008, 8.424, 10.969], [6.0, 9.824, 8.959], [4.006, 5.573, 12.925], [4.008, 6.987, 14.93], [5.982, 8.441, 15.005], [6.009, 9.829, 12.975], [7.976, -0.026, 17.031], [7.995, 1.38, 19.183], [2.027, 2.944, 19.089], [2.004, 4.34, 16.903], [7.974, 11.354, 21.204], [7.981, 1.567, 23.12], [2.017, 2.922, 23.194], [2.012, 4.384, 21.244], [7.981, 5.68, 17.058], [7.914, 7.04, 19.101], [2.012, 8.563, 19.084], [2.092, 9.853, 16.847], [7.981, 5.746, 21.197], [-0.001, 7.159, 23.203], [2.008, 8.533, 23.195], [1.997, 9.995, 21.257], [4.019, 11.244, 17.063], [3.998, 1.289, 19.09], [5.971, 2.943, 19.083], [6.0, 4.306, 16.876], [4.015, 11.347, 21.196], [4.013, 1.484, 23.201], [5.978, 2.926, 23.194], [5.981, 4.367, 21.251], [4.019, 5.676, 17.053], [4.079, 7.021, 19.107], [5.985, 8.517, 19.123], [5.91, 9.759, 17.014], [4.007, 5.752, 21.197], [3.994, 7.14, 23.195], [5.981, 8.529, 23.201], [5.996, 9.911, 21.176], [7.965, 0.071, 25.239], [7.988, 1.381, 27.457], [2.022, 2.939, 27.356], [1.995, 4.36, 25.176], [7.961, 11.356, 29.471], [7.976, 1.456, 31.46], [1.989, 2.833, 31.362], [1.996, 4.403, 29.503], [7.978, 5.744, 25.208], [7.903, 7.025, 27.308], [2.008, 8.534, 27.365], [2.08, 9.912, 25.172], [7.969, 5.773, 29.421], [-0.007, 7.128, 31.445], [1.989, 8.505, 31.412], [1.99, 10.005, 29.513], [4.014, 11.338, 25.202], [3.992, 1.287, 27.298], [5.962, 2.941, 27.368], [5.992, 4.34, 25.17], [4.01, 11.356, 29.402], [3.997, 1.455, 31.407], [5.988, 2.841, 31.408], [5.981, 4.376, 29.536], [4.005, 5.741, 25.213], [4.073, 6.989, 27.338], [5.969, 8.497, 27.335], [5.906, 9.827, 25.263], [4.003, 5.773, 29.461], [3.987, 7.138, 31.467], [5.987, 8.496, 31.361], [5.986, 9.913, 29.375]]}, "run_times": ["r²SCAN+rVV10 relaxation of a strained layer in VASP, 2 runs (4 to 32 atoms): 47 to 1,197 s each on 16 vCPUs (AMD EPYC).", "r²SCAN and HSE06 levels of a strained layer in VASP, 2 runs (4 to 32 atoms): 163 to 2,532 s each on 16 vCPUs (AMD EPYC).", "r²SCAN levels of a strained layer, without and with spin–orbit coupling, in VASP, 2 runs (4 to 32 atoms): 51 to 594 s each on 16 vCPUs (AMD EPYC).", "r²SCAN relaxation of the superlattice in VASP (128 atoms): 3,947 s on 60 vCPUs (AMD EPYC)."]}